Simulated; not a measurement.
{"formula": "SrCa2Pd7B2", "space_group": "R-3m", "property": "optical response and colour of a metal", "method": {"name": "r²SCAN", "program": "dft", "known_error": "In our tests on 21 metals, its reflectance near 633 nm missed the measured one by 4 percentage points in the median, but by 19 to 28 in copper, TiN and AuAl₂, and in an earlier test by 38 in VN."}, "notes": ["The spectrum is that of independent particles, without local fields or spin–orbit coupling. The free electrons' damping isn't calculated, but taken as 0.1 eV. The transitions between bands are smeared by 0.1 eV, and their lifetimes, which would smooth peaks and dips, are left out.", "A reflectance is a flat surface's at normal incidence, and the colour is that of its mirror reflection in daylight. They and ε are means over polarisations. The film is free-standing and has that mean ε, and the sunlight is AM1.5G. The sphere is far smaller than the wavelength, and a value for a range is a mean over photon energy.", "The lowest plasmon is taken as the first energy at which ε₁ rises through zero with an ε₂ under 2, or under 5 if that zero is sharp."], "structure": {"cell": {"a": 5.553, "c": 22.786}, "sites": [["Sr", "3a", 0, 0, 0], ["Ca", "6c", 0, 0, 0.1466], ["Pd", "3b", 0, 0, 0.5], ["Pd", "18h", 0.1659, 0.8341, 0.3981], ["B", "6c", 0, 0, 0.3318]], "relaxed_in": "r²SCAN", "starting_structure": "a calculated one from the Open Quantum Materials Database"}, "values": {"unscreened_plasma_energy_of_free_electrons_eV": 2.94, "least_unscreened_plasma_energy_over_polarisations_eV": 2.46, "polarisation_of_plasmon_and_onset": "along c", "lowest_plasmon_eV": null, "interband_onset_eV": null, "reflectance_percent": {"450 nm": 50, "550 nm": 57, "633 nm": 56, "650 nm": 57}, "permittivity_at_633_nm": {"ε1": -2.4, "ε2": 17}, "interband_ε2": {"0.5 eV": 51, "0.75 eV": 50, "1 eV": 41, "1.25 eV": 36, "1.5 eV": 23, "2 eV": 17, "3 eV": 8.6, "5 eV": 5.5}, "plasmonic_quality_−ε1/ε2_at_633_nm": 0.14, "colour_CIELAB": {"L*": 80, "a*": -3, "b*": 6, "C*": 7}, "sunlight_absorbed_by_an_opaque_piece_percent": 41, "daylight_through_a_10_nm_film_percent": 27, "width_of_hyperbolic_range_eV": 0.0, "absorption_of_a_small_sphere_in_water_um2_per_um3": {"400 to 700 nm": 22, "700 to 1350 nm": 5.1}, "mean_interband_ε2_from_800_to_2500_nm": 40}, "ground_state": {"method": "r²SCAN", "program": "dft", "energy_above_hull_meV_per_atom": 47, "magnetic_order": "none"}, "notes_on_the_results": {"notes": ["The free electrons' plasma energy is 2.94 eV (2.5 across c and 3.7 along c). The plasmon is given for light polarised along c, where the crystal conducts best. That polarisation's ε₁ first rises through zero at 0.87 eV, but with an ε₂ of 34 that is too damped to count as a plasmon. That polarisation has no plasmon up to 24 eV. By axis, the lowest plasmons are: 7.45 eV (a zero at 0.32 eV is too damped) across c and none under 8 eV (a zero at 0.87 eV is too damped) along c.", "For light polarised along c, the ε₂ of the transitions between bands is already over 1 at 0.3 eV, the lowest energy that is looked at, so no onset is given.", "At 633 nm, depending on the polarisation, it reflects 54% across c and 60% along c, a contrast of 6 points.", "The absorption of a small sphere of it in water has no strong, clear peak between 0.5 and 5 eV, but rises to 74 μm² per μm³ by 5 eV. The sphere's plasmon needs ε₁ near −3.5 and a small ε₂.", "From 5.75 eV to 7.02 eV, ε₁ is negative for one polarisation and positive for another, and that is the widest of several such stretches. But to count as hyperbolic it has to be larger in size than ε₂ in both, and no such range is 0.05 eV wide. Within that stretch it comes nearest at 6.28 eV, where ε is −0.87 + 3.8i across c and 0.64 + 3.8i along c."]}, "run_times": {"this_property": ["r²SCAN single point with independent-particle optics (12 atoms, 320 k-points, 193 bands, k·p interpolation between the k-points): 1.9 min on 4 vCPUs (AMD EPYC)."]}}